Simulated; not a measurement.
{"formula": "WGe2", "space_group": "Pnma", "property": "electron–phonon coupling and superconductivity", "method": {"name": "Harmonic phonons and their coupling to the electrons by linear response in r²SCAN, without spin–orbit coupling, and then the isotropic Eliashberg equations, with an assumed μ* of 0.13, the conventional value (arXiv:cond-mat/9604124), which we take at the phonons' root mean square energy", "program": "dft", "known_error": "In our tests on 39 superconductors it gave 0.3 to 5.5 times the measured transition temperature, and typically 1.3 times, on 20 its λ was typically 1.5 times the value inferred from experiment, and a few metals that hardly superconduct, or don't, got transitions of up to 12 K."}, "notes": ["The mesh of phonons stands for a supercell 13 Å wide. The electrons' smearing of 0.4 eV, with which the phonons were calculated, can hide a weak charge-density wave. For the sums over the Fermi surface, the phonons and their coupling were interpolated onto a much denser mesh.", "Spin–orbit coupling is left out, which may matter with W.", "A transition temperature of zero means that none was found down to 0.1 K."], "caution": "The crystal's structure or ground state is in some doubt; see the notes after the results.", "structure": {"cell": {"a": 6.377, "b": 3.466, "c": 8.539}, "sites": [["W", "4c", 0.2486, 0.25, 0.1706], ["Ge", "4c", 0.0645, 0.25, 0.8685], ["Ge", "4c", 0.1337, 0.25, 0.4598]], "relaxed_in": "r²SCAN", "starting_structure": "a calculated one from the Materials Project"}, "values": {"electron_phonon_coupling_lambda": 0.08, "lambda_by_the_element_that_moves": {"W": 0.03, "Ge": 0.05}, "three_lowest_branches_share_of_lambda_percent": 11, "most_strongly_coupled_share_of_the_zone_that_gives_half_of_lambda_percent": 12, "superconducting_temperature_K": 0.0, "superconducting_temperature_at_other_mu_star_K": {"0.10": 0, "0.16": 0}, "superconducting_temperature_anisotropic_K": 0.0, "sommerfeld_coefficient_with_phonon_enhancement_mJ_per_K2_per_mol_of_formula_units": 0.87, "states_of_both_spins_at_fermi_level_per_eV_per_atom": 0.11, "plasma_energy_eV": 1.6, "root_mean_square_fermi_speed_1e6_m_per_s": 0.38, "coupling_weighted_logarithmic_mean_phonon_energy_meV": 21, "coupling_weighted_root_mean_square_phonon_energy_meV": 24, "lambda_times_mean_square_phonon_energy_meV2": 47, "phonon_energy_below_which_half_of_lambda_lies_meV": 24, "highest_phonon_energy_meV": 36}, "ground_state": {"method": "r²SCAN", "program": "dft", "energy_above_hull_meV_per_atom": 69, "magnetic_order": "none"}, "notes_on_the_results": {"notes": ["With an eighth of the points on the mesh for the Fermi surface, λ comes out 2% higher. The full mesh's density of states is within 3% of the converged one. The phonons' own mesh wasn't refined. At q = (0, 0, 0.5), q = (0, 0.5, 0.5), q = (0.5, 0, 0) and q = (0.5, 0.5, 0) in the reciprocal axes of the cell that is given, where a distortion would double the primitive cell, the phonons are merely interpolated, so an instability there could be missed.", "The remaining notes are on the crystal's structure and ground state.", "Learned potentials relaxed some other structures of this formula and put them higher, and DFT didn't calculate them, so one may still be lower."]}, "run_times": {"this_property": ["r²SCAN single point (12 atoms, 60 k-points): 9 s on 4 vCPUs (Intel Xeon Platinum 8259CL).", "r²SCAN single point (12 atoms, 490 k-points): 11 s on 16 vCPUs (Intel Xeon 6975P-C).", "r²SCAN relaxation (12 atoms, 192 k-points, 2 steps): 77 s on 4 vCPUs (AMD EPYC 7R43).", "r²SCAN DFPT electron–phonon coupling with its ground state, Boltzmann resistivity and Eliashberg equations (12 atoms, 216 k-points, 8-point q-mesh, 4,096-point fine k- and q-mesh): 49 min on 60 vCPUs (Intel Xeon).", "Together these used 49 vCPU-hours."]}}